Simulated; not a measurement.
{"formula": "In2F3", "space_group": "P-1", "property": "spin–orbit splittings at the band edges", "method": {"name": "r²SCAN with spin–orbit coupling", "program": "dft", "known_error": "In our tests on 11 semiconductors with no atom heavier than tellurium, r²SCAN's split-off energies were typically 5% under the measured ones (in Carrier and Wei, arXiv:cond-mat/0403409), while its gaps are usually too narrow, and its spin splittings have had only one test against measurement (Sakano et al., arXiv:1205.3005)."}, "notes": ["The bands, and so the gap, were made self-consistent with spin–orbit coupling, with no atom moved.", "The crystal has an inversion, which with time reversal keeps every level twofold, so no band's spins are split.", "Coordinates of k are in the reciprocal axes of the conventional cell."], "caution": "The crystal's structure or ground state is in some doubt; see the notes after the results.", "values": {"r²SCAN_gap_without_the_coupling_eV": 0.47, "r²SCAN_gap_with_the_coupling_eV": 0.47, "valence_top_at": "zone-boundary point k = (0.5, 0, 0)", "conduction_bottom_at": "zone-boundary point k = (0, 0.5, −0.5)", "valence_spin_splitting_meV": 0, "valence_spin_splitting_coefficient_α_eV_Å": 0, "conduction_spin_splitting_meV": 0, "conduction_spin_splitting_coefficient_α_eV_Å": 0}, "structure": {"cell": {"a": 4.383, "b": 5.895, "c": 7.758, "alpha": 103.74, "beta": 103.54, "gamma": 100.71}, "sites": [["In", "2i", 0.0661, 0.0866, 0.2376], ["In", "2i", 0.324, 0.4244, 0.8134], ["F", "2i", 0.1342, 0.4648, 0.2207], ["F", "2i", 0.2344, 0.252, 0.5333], ["F", "2i", 0.4051, 0.7699, 0.7502]], "relaxed_in": "r²SCAN", "starting_structure": "a calculated one from the Alexandria database"}, "ground_state": {"method": "r²SCAN", "program": "dft", "energy_above_hull_meV_per_atom": 25, "magnetic_order": "none"}, "notes_on_the_results": {"notes": ["Without the coupling, neither edge is a threefold level that lies clear of the other bands, so no split-off energy is given.", "The remaining notes are on the crystal's structure and ground state.", "Another structure of this formula, one from Alexandria in space group C2/m, lies 24 meV per atom below the crystal.", "In r²SCAN, a gap as narrow as this crystal's is often half the real one, or less."]}, "run_times": {"this_property": ["r²SCAN+SOC single point with band energies (10 atoms, 84 k-points, with a search for the band edges over many further k-points): 13 s on 16 vCPUs (AMD EPYC)."]}}